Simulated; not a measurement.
{"formula": "ZrZnGa", "space_group": "P6_3/mmc", "property": "plasma frequency and Fermi velocity", "method": {"name": "r²SCAN", "program": "The DFT code and BoltzTraP2 26.3.1", "known_error": "In our tests on 28 metals, its plasma frequencies missed the measured ones by 13% in the median and were mostly too high, most of all in the magnets Fe and FeSn, at 1.7 and 2.6 times the measured."}, "notes": ["BoltzTraP2 interpolated the bands from 1056 irreducible k-points. The sums over the Fermi surface are at 300 K, without spin–orbit coupling. The plasma frequency is Drude's, unscreened. All electrons are taken to have one mean free path λ, which isn't calculated. Correlations that make electrons heavier are left out."], "values": {"plasma_frequency_eV": 3.98, "rms_fermi_velocity_1e5_m_per_s": 5.33, "resistivity_times_mean_free_path_1e-16_ohm_m2": 17.6, "lowest_plasma_frequency_eV": 2.99, "highest_plasma_frequency_eV": 5.45, "resistivity_times_mean_free_path_along_best_axis_1e-16_ohm_m2": 10.3, "resistivity_times_mean_free_path_along_worst_axis_1e-16_ohm_m2": 27.2}, "structure": {"cell": {"a": 4.259, "c": 6.518}, "sites": [["Zr", "2a", 0, 0, 0], ["Zn", "2c", "1/3", "2/3", 0.25], ["Ga", "2d", "1/3", "2/3", 0.75]], "relaxed_in": "r²SCAN", "starting_structure": "a calculated one from the Alexandria database"}, "ground_state": {"method": "r²SCAN", "program": "dft", "energy_above_hull_meV_per_atom": 0, "magnetic_order": "none"}, "notes_on_the_results": {"notes": ["The plasma frequency is 2.99 eV in the ab plane and 5.45 along c, with a root mean square of 3.98. On their own k-mesh, these sums have 0.36 states per eV and atom at the Fermi level.", "The resistivity times λ is 27.2 × 10⁻¹⁶ Ω m² in the ab plane and 10.3 along c, with a harmonic mean of 17.6."]}, "run_times": {"this_property": ["r²SCAN single point with band energies, 5 runs (6 atoms, 486 k-points): from 7 s (bands at 64 k-points) to 20 s (bands at 320 k-points) on 4 vCPUs (AMD EPYC), summing to 72 s.", "r²SCAN single point with band energies, 2 runs (6 atoms, 486 k-points): 8 s (bands at 416 k-points) and 12 s (bands at 1,056 k-points) on 16 vCPUs (AMD EPYC).", "BoltzTraP2, band interpolation and Boltzmann transport, 4 runs (6 atoms): from 8 s (5 bands, 64 irreducible k-points) to 22 s (6 bands, 1,056 irreducible k-points) on 4 vCPUs (AMD EPYC), summing to 47 s.", "Together these used 13 vCPU-minutes."]}}